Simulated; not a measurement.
{"formula": "Y4ScMg3", "space_group": "P4/mmm", "property": "optical response and colour of a metal", "method": {"name": "r²SCAN", "program": "dft", "known_error": "In our tests on 21 metals, its reflectance near 633 nm missed the measured one by 4 percentage points in the median, but by 19 to 28 in copper, TiN and AuAl₂, and in an earlier test by 38 in VN."}, "notes": ["The spectrum is that of independent particles, without local fields or spin–orbit coupling. The free electrons' damping isn't calculated, but taken as 0.1 eV. The transitions between bands are smeared by 0.1 eV, and their lifetimes, which would smooth peaks and dips, are left out."], "caution": "Some of these results are doubtful; see the notes after them.", "values": {"unscreened_plasma_energy_of_free_electrons_eV": null, "reflectance_percent": null, "colour_CIELAB": null}, "structure": {"cell": {"a": 3.75, "c": 16.017}, "sites": [["Y", "2g", 0, 0, 0.13], ["Y", "2g", 0, 0, 0.378], ["Sc", "1c", 0.5, 0.5, 0], ["Mg", "1d", 0.5, 0.5, 0.5], ["Mg", "2h", 0.5, 0.5, 0.255]], "relaxed_in": "r²SCAN", "starting_structure": "a calculated one from the Alexandria database"}, "ground_state": {"method": "r²SCAN", "program": "dft", "energy_above_hull_meV_per_atom": 22, "magnetic_order": "antiferromagnetic"}, "notes_on_the_results": {"notes": ["The DFT code's run for the spectrum lost most of the crystal's weak moments, so these figures aren't those of its magnetic state. They aren't given as values.", "The free electrons' plasma energy is 2.51 eV (2.7 across c and 2.1 along c). The plasmon is given for light polarised across c, where the crystal conducts best. That polarisation's ε₁ first rises through zero at 1.22 eV, but with an ε₂ of 20 that is too damped to count as a plasmon. The lowest zero that is sharp, or has little loss, is the plasmon at 11.79 eV.", "The transitions between bands give a mean ε₂ of 58 at 0.5 eV, 23 at 1 eV, 16 at 2 eV, 9.8 at 3 eV and 5.9 at 5 eV. Up to 8 eV, it has local peaks of 5.9 at 5.0 eV and 5.6 at 6.2 eV. For light polarised across c, their ε₂ is already over 1 at 0.3 eV, the lowest energy that is looked at, so no onset is given. A clear window, in which it stays under 1 just above the plasmon, is looked for only where the plasmon lies under 5 eV.", "At 633 nm (1.96 eV) the mean ε is −0.30 + 16i, so that −ε₁/ε₂ is 0.02, and a flat surface reflects 51%, as a mean over polarisations. By axis, ε is −1.5 + 17i across c and 2.0 + 16i along c. By axis it reflects 53% across c and 48% along c, a contrast of 5 points.", "It reflects 54% at 450 nm, 51% at 550 nm and 51% at 650 nm. In daylight that is a lightness L* of 77, with a* = 1 (red is positive and green negative) and b* = −3 (yellow is positive and blue negative), for a chroma of 3.", "An opaque piece absorbs 45% of sunlight (AM1.5G), and a free film 10 nm thick, with its ε averaged over directions, would pass 28% of daylight.", "A sphere of it in water, far smaller than the wavelength, has a cross-section for absorption, in μm² for each μm³, of 19 from 400 to 700 nm and 7.7 from 700 to 1350 nm, as means over photon energy. Between 0.5 and 5 eV its most prominent peak is at 3.92 eV, where it is 95 and ε is −3.3 + 3.3i for the polarisation that absorbs most. The sphere's plasmon needs ε₁ near −3.5 and a small ε₂.", "From 800 to 2500 nm the transitions between bands give a mean ε₂ of 26. Within that range their ε₂ is 58 at 0.5 eV, 28 at 0.75 eV, 23 at 1 eV, 18 at 1.25 eV and 17 at 1.5 eV.", "From 1.47 eV to 2.19 eV, ε₁ is negative for one polarisation and positive for another, and that is the widest of several such stretches. But to count as hyperbolic it has to be larger in size than ε₂ in both, and no such range is 0.05 eV wide. Within that stretch it comes nearest at 2.02 eV, where ε is −1.7 + 16i across c and 1.8 + 16i along c.", "The remaining notes are on the crystal's structure and ground state.", "DFT often gives a metal weak moments that the real one lacks, so this one's may not be real."]}, "run_times": {"this_property": ["r²SCAN single point with independent-particle optics (8 atoms, 392 k-points, 87 empty bands, spin-polarised): 47 min on 4 vCPUs (AMD EPYC)."]}}